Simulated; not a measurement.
{"formula": "Pd5Cu2Ag5", "space_group": "C2/m", "property": "Bader charges", "method": {"name": "r²SCAN, with Bader's analysis of the density", "program": "our DFT code", "known_error": "In our tests on over 100 crystals, our DFT code's and VASP's mean charges of an element differed by 0.01 e in the median, and by about 0.3 e at most, in perchlorates, where our DFT code's match a calculation with all the electrons."}, "notes": ["A Bader charge is not an oxidation state: in a salt it's usually smaller, and in an alloy it also counts how the atoms share the space.", "Our own script averages the atoms' charges, and gives any maximum of the density on a bond between two like atoms of a non-metal or metalloid to those atoms.", "Electrons between the atoms, as in an electride, count as an atom's unless the density has a maximum there."], "structure": {"cell": {"a": 11.91, "b": 3.887, "c": 8.93, "beta": 117.14}, "sites": [["Pd", "2a", 0, 0, 0], ["Pd", "4i", 0.0772, 0, 0.7491], ["Pd", "4i", 0.1681, 0, 0.497], ["Cu", "4i", 0.4172, 0, 0.7444], ["Ag", "2d", 0, 0.5, 0.5], ["Ag", "4i", 0.2471, 0, 0.2517], ["Ag", "4i", 0.3375, 0, 0.0008]], "relaxed_in": "r²SCAN", "starting_structure": "a calculated one from the Alexandria database"}, "values": {"mean_charges_e": {"Pd": -0.18, "Cu": 0.25, "Ag": 0.08}, "mean_basin_volumes_Å3": {"Pd": 16.3, "Cu": 12.1, "Ag": 15.6}}, "ground_state": {"method": "r²SCAN", "program": "our DFT code", "energy_above_hull_meV_per_atom": 43, "magnetic_order": "none"}, "run_times": {"this_property": ["Our DFT code, r²SCAN single point with Bader charges (12 atoms, 525 k-points): 40 s on 16 vCPUs (Intel Xeon)."]}}